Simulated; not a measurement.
{"formula": "MgCoSi", "space_group": "Pnma", "property": "Bader charges", "method": {"name": "r²SCAN, with Bader's analysis of the density", "program": "our DFT code", "known_error": "In our tests on over 100 crystals, our DFT code's and VASP's mean charges of an element differed by 0.01 e in the median, and by about 0.3 e at most, in perchlorates, where our DFT code's match a calculation with all the electrons."}, "notes": ["A Bader charge is not an oxidation state: in a salt it's usually smaller, and in an alloy it also counts how the atoms share the space.", "Our own script averages the atoms' charges, and gives any maximum of the density on a bond between two like atoms of a non-metal or metalloid to those atoms.", "Electrons between the atoms, as in an electride, count as an atom's unless the density has a maximum there.", "The remaining notes are on the crystal's structure and ground state.", "r²SCAN puts the magnetic metals Cr, Fe and Co too low in energy beside many of their compounds, so one that has been made can seem unstable, most of all where that element is among its competing phases."], "caution": "The crystal's structure or ground state is in some doubt; see the notes after the results.", "values": {"mean_charges_e": {"Mg": 1.62, "Co": -0.99, "Si": -0.62}, "mean_basin_volumes_Å3": {"Mg": 5.5, "Co": 16.5, "Si": 19.1}}, "structure": {"cell": {"a": 6.421, "b": 3.882, "c": 6.594}, "sites": [["Mg", "4c", 0.0042, 0.25, 0.1787], ["Co", "4c", 0.354, 0.25, 0.9476], ["Si", "4c", 0.2016, 0.25, 0.6222]], "relaxed_in": "r²SCAN", "starting_structure": "a calculated one from the Alexandria database"}, "ground_state": {"method": "r²SCAN", "program": "our DFT code", "energy_above_hull_meV_per_atom": 11, "magnetic_order": "none"}, "notes_on_the_results": {"notes": ["The remaining notes are on the crystal's structure and ground state.", "Another structure of this formula, one built by analogy with a form of MgCoGe, in space group P4/nmm, lies 10 meV per atom below the crystal."]}, "run_times": {"this_property": ["Our DFT code, r²SCAN single point with Bader charges (12 atoms, 540 k-points): 54 s on 4 vCPUs (AMD EPYC)."]}}